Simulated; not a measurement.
{"formula": "Cu2InGaSe4", "space_group": "I-42m", "property": "relaxed structure and formation energy", "method": {"name": "r²SCAN", "program": "dft", "known_error": "On compounds other than oxides and halides in our tests, it missed measured formation enthalpies by 0.06 eV per atom and volumes by 1.6% on average. Its competing phases and elements may have used one too. Put on one zero, their energies agreed within 0.13 meV per atom in nine of ten, but about one magnetic run in fifty ended in another state."}, "notes": ["A learned potential took the relaxation's first steps, and DFT finished it. No distortion of lower symmetry was looked for, except any that an order of spins or orbitals brings, so the crystal may be unstable against one.", "The hull is built from a list of measured and predicted phases of these elements, in the same method. Most of those were relaxed by a learned potential and then loosely by DFT, which in a few left the potential's cell as it was.", "In our tests the cohesive energies of 22 transition metals missed by 0.4 eV per atom on average, and a compound carries its elements' errors in proportion.", "r²SCAN puts Cu's and Ag's filled d levels too high, so such a compound's gap is typically 0.6 to 1.1 eV too narrow, and can close."], "caution": "Some of these results are doubtful; see the notes after them.", "values": {"formation_energy_eV_per_atom": -0.562, "energy_above_hull_meV_per_atom": 5, "cohesive_energy_eV_per_atom": 3.45, "band_gap_eV": 0.11, "gap_is_direct": true, "least_direct_gap_eV": 0.11, "density_g_per_cm3": 5.63, "volume_Å3_per_atom": 23.13, "magnetic_order": "none", "dimensions_of_bonding": 3, "is_polar": false, "nearest_neighbours_Å": {"Cu–Se": 2.41, "Ga–Se": 2.44, "In–Se": 2.62}, "neighbours": {"Cu": "4 Se at 2.41 Å [CuSe₄ tetrahedron, angles 107 to 114°]", "In": "4 Se at 2.62 Å [InSe₄ tetrahedron]", "Ga": "4 Se at 2.44 Å [GaSe₄ tetrahedron, angles 103 to 113°]", "Se": "2 Cu at 2.41 Å, 1 Ga at 2.44 Å and 1 In at 2.62 Å"}, "lowest_mixture_of_other_formulas": [{"formula": "CuGaSe2", "space_group": "I-42d", "share_of_atoms": 0.5, "formation_energy_eV_per_atom": -0.575, "structure_is_from": "the Materials Project"}, {"formula": "CuInSe2", "space_group": "I-42d", "share_of_atoms": 0.5, "formation_energy_eV_per_atom": -0.559, "structure_is_from": "the Materials Project"}], "energy_above_that_mixture_meV_per_atom": 5}, "structure": {"cell": {"a": 5.708, "c": 11.356}, "sites": [["Cu", "4d", 0, 0.5, 0.25], ["In", "2a", 0, 0, 0], ["Ga", "2b", 0, 0, 0.5], ["Se", "8i", 0.2359, 0.2359, 0.3658]], "relaxed_in": "r²SCAN", "before_relaxation": {"source": "a calculated one from the Alexandria database", "space_group": "I-42m", "cell": {"a": 5.785, "c": 11.463}, "sites": [["Cu", "4d", 0, 0.5, 0.25], ["In", "2a", 0, 0, 0], ["Ga", "2b", 0, 0, 0.5], ["Se", "8i", 0.2363, 0.2363, 0.3648]]}}, "notes_on_the_results": {"notes": ["With a gap as narrow as this crystal's, r²SCAN can put the wrong valley lowest, as it does in Ge.", "Through its 4 Se, Cu shares corners with 4 Cu (Cu–Se–Cu 114°), 4 In and 4 Ga. Through its 4 Se, In shares corners with 8 Cu and 4 Ga. Through its 4 Se, Ga shares corners with 8 Cu and 4 In.", "The formation energy is relative to fcc Cu, tetragonal In, α-Ga and trigonal Se.", "Another structure of this formula, one from the Materials Project in space group I-4, lies 1 meV per atom below the crystal, which counts as a tie, and has nearly the same volume.", "No moments survive from a start with parallel spins.", "The band gap is direct, at Γ."]}, "run_times": {"relaxation_and_ground_state": ["The learned potential PET-MAD, first guess at the structure, which DFT may not use (8 atoms): 10 s on 4 vCPUs (AMD EPYC).", "r²SCAN single point, 5 runs (8 atoms): from 7 s (75 k-points, spin-polarised, light settings) to 10 s (256 k-points) on 4 vCPUs (AMD EPYC), summing to 43 s.", "r²SCAN relaxation (8 atoms, 5×5×5 k-mesh, 4 steps): 18 s on 4 vCPUs (AMD EPYC).", "r²SCAN single point with band energies, 3 runs (8 atoms, 147 k-points): from 8 s (bands at 3 k-points) to 22 s (bands at 70 k-points) on 4 vCPUs, summing to 44 s.", "Together these used 7.7 vCPU-minutes."]}}